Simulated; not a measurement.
{"formula": "HfZr2In", "space_group": "P4/mmm", "property": "Bader charges", "method": {"name": "r²SCAN, with Bader's analysis of the density", "program": "our DFT code", "known_error": "In our tests on over 100 crystals, our DFT code's and VASP's mean charges of an element differed by 0.01 e in the median, and by about 0.3 e at most, in perchlorates, where our DFT code's match a calculation with all the electrons."}, "notes": ["A Bader charge is not an oxidation state: in a salt it's usually smaller, and in an alloy it also counts how the atoms share the space.", "Our own script averages the atoms' charges, and gives any maximum of the density on a bond between two like atoms of a non-metal or metalloid to those atoms.", "Electrons between the atoms, as in an electride, count as an atom's unless the density has a maximum there.", "The values leave out spin–orbit coupling."], "caution": "The crystal's structure or ground state is in some doubt; see the notes after the results.", "values": {"mean_charges_e": {"Hf": 0.11, "Zr": 0.4, "In": -0.91}, "mean_basin_volumes_Å3": {"Hf": 22.2, "Zr": 20.9, "In": 26.8}}, "structure": {"cell": {"a": 3.163, "c": 9.075}, "sites": [["Hf", "1a", 0, 0, 0], ["Zr", "2h", 0.5, 0.5, 0.2483], ["In", "1b", 0, 0, 0.5]], "relaxed_in": "r²SCAN", "starting_structure": "a calculated one from the Alexandria database"}, "ground_state": {"method": "r²SCAN", "program": "our DFT code", "energy_above_hull_meV_per_atom": 50, "magnetic_order": "none"}, "notes_on_the_results": {"notes": ["The remaining notes are on the crystal's structure and ground state.", "Another structure of this formula, one from OQMD in space group P4/mmm too but with its atoms arranged differently, lies 44 meV per atom below the crystal."]}, "run_times": {"this_property": ["Our DFT code, r²SCAN single point with Bader charges (4 atoms, 2,250 k-points): 47 s on 4 vCPUs (Intel Xeon)."]}}